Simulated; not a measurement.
{"formula": "Mg5Pd", "space_group": "Pmma", "property": "orbital make-up of the electronic states", "method": {"name": "r²SCAN, with Löwdin's projections of the states", "program": "our DFT code", "known_error": "In our tests on 61 crystals, our DFT code and VASP agreed within 0.05 eV on a centre and 1 point on a share nine times in ten, but another choice of orbitals often changes a share by 10 to 60% of itself, and typically moves a centre by 0.1 eV, or by 0.3 for an early metal's d and 0.7 for a metal's p."}, "notes": ["Our DFT code projects the states on free atoms' orbitals, made orthogonal by Löwdin's method, and our own script averages over energy, so counts and shares are approximate.", "A shell's centre is the mean energy of the middle 80% of its filled states, over all its element's atoms, and its marks are the means around their 10% and 90% points. Its count includes its share of the bonds, so a formally empty shell has one too.", "Energies are from the Fermi level, and states are counted down to −12 eV. A shell may have gaps between its marks, so its centre is a mean and needn't be a level. Weight in a distant band can pull a mark far out, and the centre too.", "Densities of states are of both spins, and are converged to about 5%, except beside narrow peaks and in dips. Those at the Fermi level are averaged over about 0.1 eV, so beside a steep edge they take in its tail."], "caution": "Some of these results are doubtful; see the notes after them.", "values": {"filled_shells": {"Pd 4d": {"electrons_per_atom": 9.7, "centre_eV": -3.29, "lower_mark_eV": -4.1, "upper_mark_eV": -2.3}}, "states_at_the_fermi_level_per_eV_per_atom": 0.37, "mean_states_per_eV_per_atom_in_ranges_from_the_fermi_level": {"−1.5 to 0 eV": 0.38, "−0.3 to 0 eV": 0.38, "0 to 0.3 eV": 0.36, "0 to 1.5 eV": 0.34}, "shares_at_the_fermi_level_percent": {"Pd 4d": 7, "the rest": 93}, "states_at_the_fermi_level_per_eV_per_atom_of_its_element": {"Pd 4d": 0.15}}, "structure": {"cell": {"a": 9.472, "b": 3.219, "c": 8.035}, "sites": [["Mg", "2a", 0, 0, 0], ["Mg", "2e", 0.25, 0, 0.4433], ["Mg", "2f", 0.25, 0.5, 0.1047], ["Mg", "4j", 0.0498, 0.5, 0.6823], ["Pd", "2e", 0.25, 0, 0.8234]], "relaxed_in": "r²SCAN", "starting_structure": "a calculated one from the Alexandria database"}, "ground_state": {"method": "r²SCAN", "program": "our DFT code", "energy_above_hull_meV_per_atom": 52, "magnetic_order": "none"}, "notes_on_the_results": {"notes": ["Within 1.5 eV of the Fermi level the density of states, per eV and atom and averaged over about 0.1 eV, is highest (0.44) at −0.90 eV. Within 1.5 eV of the Fermi level it is lowest (0.29) at +1.15 eV.", "The rest of the states lies in shells that aren't named, such as most elements' outer s, or in no orbital, as between the atoms. At the Fermi level it is so large that the named shells are a poor description. Most metals' empty p shells aren't projected on, so their neighbours' counts and shares take in part of that weight.", "The remaining notes are on the crystal's structure and ground state.", "The crystal's relaxation moved far from the starting structure.", "Another structure of this formula, one from Alexandria in space group P4/mmm, lies 13 meV per atom below the crystal."]}, "run_times": {"this_property": ["Our DFT code, r²SCAN single point with density of states (12 atoms, 220 k-points, 1,120-point k-mesh for the density of states): 23 s on 16 vCPUs (Intel Xeon)."]}}